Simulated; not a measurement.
{"formula": "Sr6PuO8", "space_group": "Fm-3m", "property": "relaxed structure and formation energy", "method": {"name": "r²SCAN", "program": "dft", "known_error": "On compounds of Pa to Cm in our tests, with or without rVV10, it missed over 50 measured formation enthalpies by 0.07 to 0.08 eV per atom and 147 volumes by 2.2% on average."}, "notes": ["A learned potential took the relaxation's first steps, and DFT finished it. No distortion of lower symmetry was looked for, except any that an order of spins or orbitals brings, so the crystal may be unstable against one.", "The values with spin–orbit coupling rest on a further run, with no atom moved and the spins started along c. All the others leave it out. With Pa to Cm we haven't tested the coupling's effect on the formation energy against measurement, and it can differ much between functionals and between programs.", "The hull is built from a list of measured and predicted phases of these elements, in the same method. Most of those were relaxed by a learned potential and then loosely by DFT, which in a few left the potential's cell as it was.", "In our tests the cohesive energies of Th to Cm missed by up to 1 eV per atom.", "The density takes Pu's mass number as 244.", "A label such as O1 counts that element's sites, in the structure's order.", "Our list of phases has no other structure of this formula, so none was compared.", "A partly filled 5f shell has several states in r²SCAN, and a calculation can end in one that is up to 0.1 eV per atom above the lowest, with another gap and another ranking of the magnetic orders.", "The moments on plutonium are the spins alone, without the orbital moment, which opposes the spin and is usually as large or larger. The real moments on plutonium, and their order, may be quite different, or they may vanish.", "Plutonium has no stable isotope, so this crystal is radioactive.", "Its gap is called direct or indirect in the zone of the magnetic cell, which is twice as large as the crystal's primitive cell and folds its bands. r²SCAN puts the filled 5f levels of plutonium too high and the empty ones too low, so the real gap may be much wider than r²SCAN's, as it was by 1.5 to 2 eV in our tests of three dioxides.", "With spin–orbit coupling a gap in r²SCAN is usually too narrow, so it needn't be nearer the real one than the gap without.", "r²SCAN can choose the wrong magnetic order, or give one to a crystal that really has none."], "caution": "Some of these results are doubtful; see the notes after them.", "values": {"formation_energy_eV_per_atom": -3.075, "energy_above_hull_meV_per_atom": 39, "cohesive_energy_eV_per_atom": 5.52, "band_gap_eV": 1.11, "gap_is_direct": false, "least_direct_gap_eV": 1.13, "density_g_per_cm3": 5.53, "volume_Å3_per_atom": 17.96, "magnetic_order": "antiferromagnetic", "kind_of_order_is_decided_in_this_method": false, "net_moment_μB_per_formula_unit": 0.0, "formation_energy_with_spin_orbit_eV_per_atom": -3.087, "band_gap_with_spin_orbit_eV": 0.98, "dimensions_of_bonding": 3, "is_polar": false, "nearest_neighbours_Å": {"Pu–O": 2.24, "Sr–O": 2.56}, "neighbours": {"Sr": "6 O (2 at 2.56 and 4 at 2.58 Å) [SrO₆ octahedron, angles 75 to 105°]", "Pu": "6 O at 2.24 Å [PuO₆ octahedron]", "O1": "6 Sr at 2.56 Å", "O2": "1 Pu at 2.24 Å and 4 Sr at 2.58 Å"}, "shortest_distances_of_other_pairs_Å": {"Sr–Sr": 3.63, "Sr–Pu": 3.63}, "lowest_mixture_of_other_formulas": [{"formula": "SrO", "space_group": "Fm-3m", "share_of_atoms": 0.533, "formation_energy_eV_per_atom": -2.976, "structure_is_from": "the Materials Project"}, {"formula": "Sr2PuO4", "space_group": "Pbam", "share_of_atoms": 0.467, "formation_energy_eV_per_atom": -3.273, "structure_is_by_analogy": true}], "energy_above_that_mixture_meV_per_atom": 39}, "structure": {"cell": {"a": 10.253}, "sites": [["Sr", "24d", 0, 0.25, 0.25], ["Pu", "4a", 0, 0, 0], ["O", "8c", 0.25, 0.25, 0.25], ["O", "24e", 0.2181, 0, 0]], "relaxed_in": "r²SCAN", "before_relaxation": {"source": "a calculated one from the Alexandria database", "space_group": "Fm-3m", "cell": {"a": 10.329}, "sites": [["Sr", "24d", 0, 0.25, 0.25], ["Pu", "4a", 0, 0, 0], ["O", "8c", 0.25, 0.25, 0.25], ["O", "24e", 0.2176, 0, 0]]}}, "notes_on_the_results": {"notes": ["Through its 6 O, Sr shares edges with 8 Sr and 2 Pu, and corners with 6 Sr (Sr–O–Sr 165 to 180°). Through its 6 O, Pu shares edges with 12 Sr.", "The formation energy is relative to fcc Sr (ferromagnetic in r²SCAN, unlike the real metal; the moments lower that metal by about 8 meV per Sr atom), distorted δ-Pu (not its usual form, antiferromagnetic in r²SCAN, unlike the real metal) and O₂ molecules.", "The magnetic order is undecided, since the lowest states are too close to rank with confidence. The spins lie 7.3 Å or more apart and hardly couple, so they would be paramagnetic at all but the lowest temperatures.", "The gap depends on the order: in r²SCAN and on the same k-points, another state, with a net moment of 4.0 μB per formula unit, has a gap that is 0.11 eV narrower."]}, "run_times": {"relaxation_and_ground_state": ["The learned potential PET-OMat, first guess at the structure, which DFT may not use (15 atoms): 7 s on 4 vCPUs (Intel Xeon).", "r²SCAN single point, 7 runs (spin-polarised): from 10 s (15 atoms, 3×3×3 k-mesh, light settings) to 34 s (15 atoms, 6×6×6 k-mesh) on 4 vCPUs (Intel Xeon), summing to 2.8 min.", "r²SCAN single point (30 atoms, 108 k-points, spin-polarised): 78 s on 16 vCPUs (Intel Xeon).", "r²SCAN relaxation (15 atoms, 4×4×4 k-mesh, spin-polarised, 5 steps): 22 s on 16 vCPUs (Intel Xeon).", "r²SCAN single point with band energies, 3 runs (30 atoms, spin-polarised): from 19 s (16 k-points, bands at 8 k-points) to 64 s (108 k-points, bands at 27 k-points) on 16 vCPUs (Intel Xeon), summing to 2.2 min.", "r²SCAN+SOC single point with band energies, 2 runs (30 atoms, 16 k-points): 12 min (bands at 8 k-points) and 64 min (with a search for the band edges over many further k-points) on 16 vCPUs (Intel Xeon).", "Together these used 21 vCPU-hours."]}}